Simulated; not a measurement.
{"formula": "MgAu2Al3", "space_group": "Pmc2_1", "property": "plasma frequency and Fermi velocity", "method": {"name": "r²SCAN", "program": "The DFT code and BoltzTraP2 26.3.1", "known_error": "In our tests on 28 metals, its plasma frequencies missed the measured ones by 13% in the median and were mostly too high, most of all in the magnets Fe and FeSn, at 1.7 and 2.6 times the measured."}, "notes": ["BoltzTraP2 interpolated the bands from 1176 irreducible k-points. The sums over the Fermi surface are at 300 K, without spin–orbit coupling. The plasma frequency is Drude's, unscreened. All electrons are taken to have one mean free path λ, which isn't calculated. Correlations that make electrons heavier are left out."], "values": {"plasma_frequency_eV": 5.67, "rms_fermi_velocity_1e5_m_per_s": 9.43, "resistivity_times_mean_free_path_1e-16_ohm_m2": 15.6, "lowest_plasma_frequency_eV": 2.99, "highest_plasma_frequency_eV": 6.97, "resistivity_times_mean_free_path_along_best_axis_1e-16_ohm_m2": 10.5, "resistivity_times_mean_free_path_along_worst_axis_1e-16_ohm_m2": 44.5}, "structure": {"cell": {"a": 3.997, "b": 8.041, "c": 6.483}, "sites": [["Mg", "2a", 0, 0.085, 0], ["Au", "2a", 0, 0.403, 0.2247], ["Au", "2b", 0.5, 0.1079, 0.6977], ["Al", "2a", 0, 0.2974, 0.6043], ["Al", "2b", 0.5, 0.2043, 0.3066], ["Al", "2b", 0.5, 0.4051, 0.9125]], "relaxed_in": "r²SCAN", "starting_structure": "a calculated one from the Alexandria database"}, "ground_state": {"method": "r²SCAN", "program": "dft", "energy_above_hull_meV_per_atom": 96, "magnetic_order": "none"}, "notes_on_the_results": {"notes": ["The plasma frequency is 6.97 eV along a, 6.24 along c and 2.99 along b, with a root mean square of 5.67. On their own k-mesh, these sums have 0.24 states per eV and atom at the Fermi level.", "The resistivity times λ is 10.5 × 10⁻¹⁶ Ω m² along a, 13.3 along c and 44.5 along b, with a harmonic mean of 15.6."]}, "run_times": {"this_property": ["r²SCAN single point with band energies, 7 runs (12 atoms, 224 k-points): from 13 s (bands at 69 k-points) to 46 s (bands at 1,176 k-points) on 16 vCPUs (AMD EPYC), summing to 2.7 min.", "BoltzTraP2, band interpolation and Boltzmann transport, 4 runs (12 atoms): from 11 s (7 bands, 69 irreducible k-points) to 26 s (8 bands, 1,176 irreducible k-points) on 4 vCPUs (Intel Xeon), summing to 73 s.", "Together these used 48 vCPU-minutes."]}}